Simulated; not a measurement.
{"formula": "Ca4P", "space_group": "Pm-3m", "property": "magnetic moments under pressure", "method": {"name": "r²SCAN+rVV10, from cells of slightly less and more volume with the shape and atoms relaxed, at 0 K", "program": "dft", "known_error": "In our tests of r²SCAN on three strongly magnetic metals, the net moment's fall with pressure was within 12% of the measured one in two of them, but three times too small in YFe₂, and in 29 crystals whose d ln m/d ln V was 1 or more, another meta-GGA found no magnetic order in half, and typically differed by a factor of two in the rest."}, "caution": "Some of these results are doubtful; see the notes after them.", "structure": {"cell": {"a": 5.658}, "sites": [["Ca", "1a", 0, 0, 0], ["Ca", "3c", 0, 0.5, 0.5], ["P", "1b", 0.5, 0.5, 0.5]], "relaxed_in": "r²SCAN+rVV10", "starting_structure": "a calculated one from the Alexandria database"}, "values": {"log_moment_slope_with_log_volume": -0.35, "hydrostatic_bulk_modulus_GPa": 30.0}, "ground_state": {"method": "r²SCAN+rVV10", "program": "dft", "energy_above_hull_meV_per_atom": 123, "magnetic_order": "ferromagnetic", "kind_of_order_is_decided_in_this_method": false}, "notes_on_the_results": {"notes": ["With 2% less and more volume (steps of 0.02 in ln V), and the shape and atoms relaxed, in the same magnetic order, the pressure changes by +0.62 and −0.58 GPa, which is a bulk modulus of 30.0 GPa.", "The integral of the spin density's size, which is 0.21 μB per atom, changes by +0.64% when squeezed and by −0.75% when stretched, so d ln m/d ln V is −0.35. The net moment changes by +0.007 and −0.008 μB per formula unit.", "Its elastic constants didn't settle whether the structure is mechanically stable, and these results are for it with its symmetry kept.", "The remaining notes are on the crystal's structure and ground state.", "The magnetic order is undecided, since a rougher run with opposed spins, which are slight within the atomic spheres, ended near or below parallel spins and wasn't followed up. DFT often gives a metal weak moments that the real one lacks, so this one's may not be real."]}, "run_times": {"this_property": ["r²SCAN+rVV10 relaxation in a fixed cell, 3 runs (5 atoms, 500 k-points, spin-polarised, 1 step): 4 to 9 s each on 16 vCPUs (Intel Xeon), summing to 19 s."]}}